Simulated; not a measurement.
{"formula": "CeCoO3", "space_group": "Cmcm", "property": "band gap", "method": {"name": "HSE06, without phonons or spin–orbit coupling", "program": "dft", "known_error": "In our tests on 44 magnetic insulators of 3d metals, HSE06 missed the measured gap, mostly an edge of absorption, by 0.7 eV on average, and was usually too wide."}, "notes": ["Whether the gap is direct is judged in the zone of the magnetic cell, which is twice as large as the crystal's primitive cell and folds its bands.", "The remaining notes are on the crystal's structure and ground state.", "r²SCAN+U can choose the wrong magnetic order, or give one to a crystal that really has none."], "caution": "The crystal's structure or ground state is in some doubt; see the notes after the results.", "values": {"band_gap_eV": 2.18, "gap_type": "indirect, but nearly direct", "least_direct_gap_eV": 2.19, "sizes_of_the_largest_moments_within_atomic_spheres_μB": {"Co": 2.58}}, "structure": {"cell": {"a": 3.265, "b": 9.826, "c": 7.246}, "sites": [["Ce", "4c", 0, 0.2516, 0.25], ["Co", "4a", 0, 0, 0], ["O", "4c", 0, 0.9137, 0.25], ["O", "8f", 0, 0.3576, 0.5617]], "relaxed_in": "r²SCAN+U (U = 1 eV on Ce and 2.3 eV on Co)", "starting_structure": "a calculated one from the Alexandria database"}, "ground_state": {"method": "r²SCAN+U", "program": "dft", "energy_above_hull_meV_per_atom": 145, "band_gap_eV": 1.13, "magnetic_order": "antiferromagnetic"}, "notes_on_the_results": {"notes": ["The remaining notes are on the crystal's structure and ground state.", "Another structure of this formula, one built by analogy with a form of NdCoO₃, in space group Pnma, lies 75 meV per atom below the crystal."]}, "run_times": {"this_property": ["HSE06 single point with band energies (20 atoms, 63 k-points, bands at 7 k-points, spin-polarised): 15 min on 16 vCPUs (Intel Xeon)."]}}